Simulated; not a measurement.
{"formula": "ZrBe2", "space_group": "P6/mmm", "property": "orbital make-up of the electronic states", "method": {"name": "r²SCAN, with Löwdin's projections of the states", "program": "our DFT code", "known_error": "In our tests on 61 crystals, our DFT code and VASP agreed within 0.05 eV on a centre and 1 point on a share nine times in ten, but another choice of orbitals often changes a share by 10 to 60% of itself, and typically moves a centre by 0.1 eV, or by 0.3 for an early metal's d and 0.7 for a metal's p."}, "notes": ["Our DFT code projects the states on free atoms' orbitals, made orthogonal by Löwdin's method, and our own script averages over energy, so counts and shares are approximate.", "A shell's centre is the mean energy of the middle 80% of its filled states, over all its element's atoms, and its marks are the means around their 10% and 90% points. Its count includes its share of the bonds, so a formally empty shell has one too.", "Energies are from the Fermi level, and states are counted down to −17 eV. A shell may have gaps between its marks, so its centre is a mean and needn't be a level. Weight in a distant band can pull a mark far out, and the centre too.", "Densities of states are of both spins, and are converged to about 5%, except beside narrow peaks and in dips. Those at the Fermi level are averaged over about 0.1 eV, so beside a steep edge they take in its tail."], "caution": "Some of these results are doubtful; see the notes after them.", "values": {"filled_shells": {"Zr 4d": {"electrons_per_atom": 2.8, "centre_eV": -1.54, "lower_mark_eV": -4.1, "upper_mark_eV": -0.2}}, "states_at_the_fermi_level_per_eV_per_atom": 0.56, "mean_states_per_eV_per_atom_in_ranges_from_the_fermi_level": {"−1.5 to 0 eV": 0.77, "−0.3 to 0 eV": 0.69, "0 to 0.3 eV": 0.5, "0 to 1.5 eV": 0.37}, "shares_at_the_fermi_level_percent": {"Zr 4d": 58, "the rest": 42}, "states_at_the_fermi_level_per_eV_per_atom_of_its_element": {"Zr 4d": 0.97}}, "structure": {"cell": {"a": 3.816, "c": 3.247}, "sites": [["Zr", "1a", 0, 0, 0], ["Be", "2d", "1/3", "2/3", 0.5]], "relaxed_in": "r²SCAN", "starting_structure": "a calculated one from the Materials Project"}, "ground_state": {"method": "r²SCAN", "program": "our DFT code", "energy_above_hull_meV_per_atom": 23, "magnetic_order": "none"}, "notes_on_the_results": {"notes": ["Within 1.5 eV of the Fermi level the density of states, per eV and atom and averaged over about 0.1 eV, is highest (1.28) at −0.55 eV. It stays above half of that from −0.93 to −0.12 eV. Within 1.5 eV of the Fermi level it is lowest (0.31) at +0.85 eV.", "The rest of the states lies in shells that aren't named, such as most elements' outer s, or in no orbital, as between the atoms. At the Fermi level it is so large that the named shells are a poor description. Most metals' empty p shells aren't projected on, so their neighbours' counts and shares take in part of that weight.", "The remaining notes are on the crystal's structure and ground state.", "Learned potentials relaxed some other structures of this formula and put them higher, and DFT didn't calculate them, so one may still be lower."]}, "run_times": {"this_property": ["Our DFT code, r²SCAN single point with density of states (3 atoms, 11×11×11 k-mesh, 20×20×20 k-mesh for the density of states): 9 s on 4 vCPUs (AMD EPYC)."]}}